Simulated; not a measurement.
{"material": "amorphous SiO₂/largely crystalline HfO₂ with an oxide layer of 50% Ba and 50% Ta", "family": "dipole layers between amorphous silica and largely crystalline hafnia", "design": {"dopant": "Ta", "codopant": "Ba", "share": 50}, "added_cations_1e14_per_cm2": {"Ba": 3.63, "Ta": 3.63}, "method": "Learned potentials made this structure. NEP89 quenched the two films, and PET-MAD relaxed them, and then, with every mass set to 25 u, melted the middle of the stack at 5000 K, held it at 3200 K for 4.5 ps, cooled it to 1400 K in 9 ps and then to 100 K, and relaxed it. r²SCAN at 500 eV (PAW, Γ point, dipole correction) then relaxed it for up to 12 steps, towards 0.12 eV/Å. Atoms tagged 0 stayed where the potentials put them, and those tagged 2 moved as one body. The undoped stacks' and crystalline oxides' values were calculated beforehand in the DFT code, with the same PAW files. A threshold shift is the vacuum step of a blank, which is the same stack with a layer of HfO₂, less this stack's.", "check_against_measurements": "This method missed its check: for six elements, differences between mean shifts were 0.32 V off, where 0.25 was allowed and predicting no change gives 0.44. That supports a large change's direction, and not its size. The other quantities are unchecked. No measured shift was compared for Ba.", "limits": "There is no silicon channel, gate metal or fixed charge, and the layer was put at the interface by hand. The potentials have no explicit long-range electrostatics. PET-MAD's energies favour large dipoles more than r²SCAN's do, so it probably exaggerates differences between layers. The slab's free faces can set its gap. The melt's height is fixed by an assumed volume for each oxide, which the added thickness mostly repeats.", "note": "This is one small glass. Its step scatters from glass to glass by 0.6 to 1.2 V, depending on the layer, so only the mean of many is a prediction. A state's shares are as the DFT code divides it among the atoms, and another division would give other shares.", "zero_of_the_shifts": "The blank only adds HfO₂ to HfO₂, which should shift nothing, yet its vacuum step lies 0.26 ± 0.05 V from that of the stack with no layer, for an unknown cause. So the zero of these shifts is unsure by about that much, and those from the blank were mostly more negative than the measured ones.", "threshold_shift_of_all_cells_V": {"mean": -0.731, "standard_error": 0.082, "cells": 128, "mean_from_the_stack_with_no_layer": -0.466}, "r2SCAN": {"vacuum_step_hafnia_less_silica_eV": -1.223, "slab_gap_eV": 3.992, "highest_filled_state_shares": {"Si": 0.04, "O": 0.94, "Hf": 0.0, "Ba": 0.02, "Ta": 0.01}, "lowest_empty_state_shares": {"Si": 0.0, "O": 0.37, "Hf": 0.12, "Ba": 0.01, "Ta": 0.51}, "threshold_shift_V": -0.393, "largest_force_left_eV_per_angstrom": 0.971, "dopants": {"Ba": {"effective_coordination_number": 5.89, "oxygen_bond_angstrom": 2.773, "share_of_its_oxygens_on_Si": 0.32, "share_of_its_oxygens_on_Hf": 0.58}, "Ta": {"effective_coordination_number": 5.23, "oxygen_bond_angstrom": 1.958, "share_of_its_oxygens_on_Si": 0.19, "share_of_its_oxygens_on_Hf": 0.71}}, "Si_O_Si_bridges": 45, "oxygens_on_one_Si": 6, "O_O_bonds": 0}, "structure_from_the_learned_potentials": {"cell_angstrom": [10.5, 10.5, 30.0], "elements": "Si O Si O O O O O O Si O O O O Si Si O Si O Si O O O O Si O Si Si O O Si O O Si Si Si O O O Si O Si O O O Si Si Si Si O O O O O O O O O O O Si Si O O Si O O Si O O O O Hf O O O O O O O O O O O Hf Hf Hf O Hf O O O O O Hf Hf O O Hf O Hf O O O Hf O O O O Hf Hf O O Hf O O O O Hf Hf O O Hf Hf O O Hf O O Hf O O O Hf Hf O O O Hf O Hf O Hf O Ba O O Ba O O O O Ba Ta O O O O Ba Ta O Ta Ta O O O", "tags": "1110101011001010111000011000011000001001101011011110011011100010000111001111212221121112122211122121222212112221222121112112111221111221122122221111111111111111111111", "positions_angstrom": [[6.224, 9.764, 11.05], [10.316, 0.869, 10.366], [1.879, 2.396, 12.262], [9.895, 1.526, 6.343], [6.178, 2.734, 12.429], [2.95, 8.216, 5.62], [3.472, 2.099, 12.619], [3.954, 6.67, 9.045], [8.712, 1.866, 12.253], [9.916, 0.791, 11.947], [7.539, 0.433, 5.574], [5.524, 9.154, 5.545], [1.653, 7.881, 12.106], [8.316, 4.594, 7.986], [8.401, 8.638, 12.862], [4.426, 3.384, 8.868], [2.89, 4.035, 14.939], [7.245, 4.456, 9.205], [1.815, 2.44, 10.643], [0.412, 2.685, 6.885], [1.203, 8.597, 7.532], [1.874, 0.763, 8.51], [1.94, 2.366, 6.469], [7.312, 5.742, 10.205], [7.54, 5.978, 11.839], [10.326, 4.081, 6.32], [7.068, 9.426, 6.016], [8.041, 10.284, 8.615], [0.317, 2.795, 8.514], [5.361, 8.648, 10.266], [2.141, 4.914, 13.806], [9.375, 7.399, 7.566], [2.1, 6.208, 7.115], [9.219, 7.242, 5.948], [4.06, 9.236, 6.275], [2.875, 1.327, 7.32], [1.366, 3.799, 12.914], [3.12, 4.274, 8.54], [8.546, 5.795, 5.623], [7.697, 3.06, 11.795], [6.886, 9.279, 12.461], [1.636, 7.568, 6.342], [6.288, 6.209, 12.752], [5.764, 4.244, 8.515], [7.566, 3.159, 10.176], [4.853, 2.06, 11.712], [8.265, 1.59, 6.451], [4.132, 8.252, 9.284], [1.537, 7.714, 10.496], [4.547, 2.93, 10.405], [7.502, 10.189, 10.126], [0.289, 7.352, 5.416], [3.415, 0.221, 6.276], [8.599, 7.248, 12.016], [2.741, 8.696, 9.984], [9.588, 9.929, 8.279], [8.21, 4.501, 12.336], [5.241, 0.519, 11.381], [9.472, 9.808, 12.395], [7.849, 1.303, 8.03], [10.303, 8.498, 8.329], [2.657, 5.803, 8.589], [1.644, 6.207, 9.819], [7.112, 9.356, 7.648], [8.732, 4.411, 6.442], [4.313, 8.902, 7.826], [8.168, 8.371, 5.414], [0.94, 1.678, 9.508], [0.782, 1.273, 12.751], [0.112, 8.222, 9.898], [4.19, 2.051, 7.966], [7.878, 3.098, 5.949], [2.375, 10.442, 16.472], [5.907, 5.857, 19.0], [2.454, 5.877, 19.017], [9.29, 8.727, 18.816], [0.693, 4.223, 24.585], [2.463, 3.3, 18.774], [4.194, 4.224, 24.585], [0.694, 9.473, 24.586], [9.446, 1.814, 22.576], [7.212, 0.36, 17.169], [9.466, 3.459, 18.772], [7.694, 9.472, 24.585], [7.664, 9.959, 19.177], [4.185, 4.744, 19.173], [5.991, 7.288, 20.457], [4.196, 9.472, 24.585], [2.402, 7.271, 20.495], [5.945, 9.789, 22.766], [5.943, 1.816, 22.576], [9.446, 9.789, 22.765], [7.667, 8.495, 20.697], [1.592, 1.788, 16.159], [0.707, 4.646, 19.183], [2.444, 8.322, 24.156], [4.191, 7.032, 24.523], [0.703, 5.895, 20.918], [9.445, 3.072, 24.158], [7.744, 5.962, 20.812], [4.195, 5.657, 23.055], [7.697, 4.223, 24.586], [7.697, 7.03, 24.526], [4.196, 1.782, 24.532], [9.382, 7.327, 20.454], [2.444, 4.541, 22.767], [4.042, 0.563, 20.897], [9.436, 0.77, 18.958], [9.446, 4.536, 22.763], [5.945, 3.072, 24.159], [9.446, 8.321, 24.156], [7.642, 0.686, 20.847], [0.695, 7.03, 24.529], [4.196, 0.41, 23.06], [2.439, 7.068, 22.572], [4.221, 8.426, 20.663], [0.696, 1.782, 24.531], [0.689, 9.812, 17.178], [7.794, 4.818, 18.815], [0.606, 9.863, 19.206], [2.446, 1.82, 22.577], [0.991, 4.406, 17.028], [9.432, 2.153, 20.439], [2.445, 3.074, 24.16], [4.269, 3.187, 20.523], [0.747, 0.673, 20.869], [2.462, 1.956, 20.409], [5.946, 4.54, 22.767], [5.946, 7.065, 22.574], [6.027, 2.155, 20.513], [0.73, 3.188, 20.618], [2.486, 0.634, 18.82], [7.697, 3.246, 20.606], [7.696, 0.407, 23.058], [0.694, 5.659, 23.056], [6.812, 2.65, 15.819], [4.096, 9.682, 17.257], [7.695, 1.78, 24.528], [0.696, 0.409, 23.059], [0.61, 8.415, 20.663], [7.697, 5.656, 23.056], [9.448, 7.065, 22.574], [5.945, 8.322, 24.155], [2.446, 9.793, 22.768], [9.761, 6.997, 16.324], [4.13, 4.446, 17.166], [7.882, 5.287, 16.957], [9.458, 2.037, 16.509], [1.33, 6.188, 14.552], [5.635, 0.795, 19.039], [6.216, 3.219, 18.545], [4.255, 7.721, 14.363], [6.06, 9.172, 15.254], [4.145, 9.777, 19.228], [5.92, 8.782, 18.92], [2.443, 8.718, 19.044], [4.128, 1.758, 16.58], [9.624, 6.026, 18.894], [5.615, 4.923, 14.717], [5.923, 1.857, 17.187], [3.198, 5.802, 13.015], [2.559, 3.389, 16.72], [2.53, 7.623, 13.814], [2.102, 9.181, 14.865], [8.408, 8.437, 14.452], [4.182, 5.946, 20.935]]}, "structure_after_r2SCAN": {"cell_angstrom": [10.5, 10.5, 30.0], "elements": "Si O Si O O O O O O Si O O O O Si Si O Si O Si O O O O Si O Si Si O O Si O O Si Si Si O O O Si O Si O O O Si Si Si Si O O O O O O O O O O O Si Si O O Si O O Si O O O O Hf O O O O O O O O O O O Hf Hf Hf O Hf O O O O O Hf Hf O O Hf O Hf O O O Hf O O O O Hf Hf O O Hf O O O O Hf Hf O O Hf Hf O O Hf O O Hf O O O Hf Hf O O O Hf O Hf O Hf O Ba O O Ba O O O O Ba Ta O O O O Ba Ta O Ta Ta O O O", "tags": "1110101011001010111000011000011000001001101011011110011011100010000111001111212221121112122211122121222212112221222121112112111221111221122122221111111111111111111111", "positions_angstrom": [[6.233, 9.707, 11.026], [10.292, 0.831, 10.317], [1.881, 2.293, 12.174], [9.895, 1.526, 6.343], [6.198, 2.648, 12.372], [2.95, 8.216, 5.62], [3.477, 2.028, 12.557], [3.954, 6.67, 9.045], [8.714, 1.764, 12.214], [9.928, 0.706, 11.894], [7.539, 0.433, 5.574], [5.524, 9.154, 5.545], [1.569, 7.776, 12.026], [8.316, 4.594, 7.986], [8.367, 8.586, 12.872], [4.426, 3.384, 8.868], [2.664, 3.646, 14.669], [7.244, 4.443, 9.222], [1.872, 2.332, 10.57], [0.412, 2.685, 6.885], [1.203, 8.597, 7.532], [1.874, 0.763, 8.51], [1.94, 2.366, 6.469], [7.253, 5.662, 10.327], [7.569, 5.869, 11.966], [10.326, 4.081, 6.32], [7.068, 9.426, 6.016], [8.041, 10.284, 8.615], [0.317, 2.795, 8.514], [5.37, 8.6, 10.238], [2.045, 4.719, 13.629], [9.375, 7.399, 7.566], [2.1, 6.208, 7.115], [9.219, 7.242, 5.948], [4.06, 9.236, 6.275], [2.875, 1.327, 7.32], [1.245, 3.712, 12.645], [3.12, 4.274, 8.54], [8.546, 5.795, 5.623], [7.727, 2.976, 11.755], [6.892, 9.171, 12.399], [1.636, 7.568, 6.342], [6.436, 6.052, 13.057], [5.764, 4.244, 8.515], [7.6, 3.117, 10.143], [4.858, 1.982, 11.658], [8.265, 1.59, 6.451], [4.124, 8.247, 9.275], [1.512, 7.69, 10.434], [4.576, 2.905, 10.39], [7.514, 10.172, 10.122], [0.289, 7.352, 5.416], [3.415, 0.221, 6.276], [8.616, 7.157, 12.1], [2.722, 8.684, 9.964], [9.588, 9.929, 8.279], [8.269, 4.38, 12.351], [5.236, 0.453, 11.319], [9.465, 9.756, 12.424], [7.849, 1.303, 8.03], [10.303, 8.498, 8.329], [2.657, 5.803, 8.589], [1.612, 6.193, 9.773], [7.112, 9.356, 7.648], [8.732, 4.411, 6.442], [4.313, 8.902, 7.826], [8.168, 8.371, 5.414], [0.921, 1.648, 9.475], [0.813, 1.146, 12.671], [0.085, 8.22, 9.888], [4.19, 2.051, 7.966], [7.878, 3.098, 5.949], [2.162, 10.097, 16.279], [5.516, 5.22, 18.683], [2.07, 5.347, 18.68], [8.942, 8.136, 18.431], [0.316, 3.633, 24.212], [2.064, 2.762, 18.422], [3.818, 3.633, 24.212], [0.317, 8.882, 24.213], [9.069, 1.224, 22.203], [6.862, -0.436, 16.867], [9.076, 2.93, 18.423], [7.318, 8.881, 24.212], [7.318, 9.374, 18.876], [3.76, 4.191, 18.862], [5.636, 6.679, 20.102], [3.819, 8.882, 24.213], [2.031, 6.729, 20.137], [5.568, 9.199, 22.393], [5.566, 1.226, 22.203], [9.069, 9.198, 22.392], [7.324, 7.908, 20.359], [1.213, 1.365, 15.866], [0.302, 4.074, 18.814], [2.067, 7.731, 23.784], [3.814, 6.441, 24.15], [0.302, 5.32, 20.542], [9.069, 2.482, 23.785], [7.39, 5.377, 20.406], [3.818, 5.066, 22.682], [7.32, 3.632, 24.213], [7.32, 6.44, 24.153], [3.819, 1.192, 24.16], [9.028, 6.733, 20.081], [2.068, 3.951, 22.394], [3.649, -0.03, 20.533], [9.06, 0.171, 18.597], [9.069, 3.946, 22.39], [5.568, 2.481, 23.786], [9.069, 7.731, 23.784], [7.299, 0.132, 20.51], [0.318, 6.44, 24.157], [3.82, -0.18, 22.687], [2.062, 6.477, 22.199], [3.874, 7.842, 20.327], [0.319, 1.191, 24.159], [0.392, 9.326, 16.854], [7.431, 4.265, 18.385], [0.233, 9.309, 18.845], [2.07, 1.229, 22.205], [0.692, 4.064, 16.69], [9.054, 1.597, 20.044], [2.068, 2.483, 23.788], [3.916, 2.588, 20.136], [0.398, 0.098, 20.491], [2.085, 1.398, 20.051], [5.569, 3.949, 22.395], [5.569, 6.475, 22.201], [5.702, 1.598, 20.151], [0.357, 2.607, 20.255], [2.155, 0.095, 18.458], [7.327, 2.697, 20.286], [7.319, -0.184, 22.686], [0.318, 5.068, 22.683], [6.512, 1.839, 15.468], [3.886, 9.241, 16.947], [7.318, 1.19, 24.155], [0.32, -0.181, 22.686], [0.245, 7.842, 20.284], [7.32, 5.066, 22.684], [9.071, 6.474, 22.201], [5.568, 7.732, 23.783], [2.069, 9.203, 22.396], [9.688, 6.49, 16.053], [3.808, 3.947, 16.878], [7.338, 5.028, 16.603], [9.056, 0.544, 15.683], [1.256, 5.945, 14.422], [5.353, 0.165, 18.749], [5.988, 2.52, 18.1], [4.183, 7.743, 14.074], [6.04, 7.89, 15.621], [3.822, 9.206, 18.921], [5.576, 8.132, 18.572], [2.114, 8.17, 18.68], [3.755, 1.293, 16.284], [9.254, 5.466, 18.484], [5.493, 4.25, 14.602], [5.588, 1.103, 16.836], [3.189, 5.579, 12.935], [2.183, 2.954, 16.387], [2.45, 7.412, 13.675], [1.814, 8.87, 14.706], [8.404, 8.467, 14.473], [3.802, 5.378, 20.589]]}, "run_times": ["melt and quench of 2 cells with the learned potential PET-MAD, 64 runs (166 atoms): 1,967 to 9,373 s each on 4 vCPUs (AMD EPYC, Intel Xeon).", "r²SCAN relaxation, 128 runs (166 atoms): 128 to 1,095 s each on 16 vCPUs (AMD EPYC, Intel Xeon).", "HSE06 single point, 4 runs (166 atoms): 546 to 1,048 s each on 16 vCPUs (AMD EPYC, Intel Xeon)."]}